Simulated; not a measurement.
{"formula": "Ca2MgIr4P3", "space_group": "P-4m2", "property": "optical response and colour of a metal", "method": {"name": "r²SCAN", "program": "dft", "known_error": "In our tests on 21 metals, its reflectance near 633 nm missed the measured one by 4 percentage points in the median, but by 19 to 28 in copper, TiN and AuAl₂, and in an earlier test by 38 in VN."}, "notes": ["The spectrum is that of independent particles, without local fields or spin–orbit coupling. The free electrons' damping isn't calculated, but taken as 0.1 eV. The transitions between bands are smeared by 0.1 eV, and their lifetimes, which would smooth peaks and dips, are left out.", "A reflectance is a flat surface's at normal incidence, and the colour is that of its mirror reflection in daylight. They and ε are means over polarisations. The film is free-standing and has that mean ε, and the sunlight is AM1.5G. The sphere is far smaller than the wavelength, and a value for a range is a mean over photon energy.", "The lowest plasmon is taken as the first energy at which ε₁ rises through zero with an ε₂ under 2, or under 5 if that zero is sharp. The strongest peak of energy loss can lie far higher. Over 8 eV ε₁ often grazes zero, so the plasmon can be many eV wide, and another zero could have counted. Its energy hasn't been tested against measurement."], "values": {"unscreened_plasma_energy_of_free_electrons_eV": 3.32, "least_unscreened_plasma_energy_over_polarisations_eV": 3.24, "polarisation_of_plasmon_and_onset": "none, as they are those of the mean ε", "lowest_plasmon_eV": 19.33, "interband_onset_eV": null, "reflectance_percent": {"450 nm": 50, "550 nm": 51, "633 nm": 52, "650 nm": 53}, "permittivity_at_633_nm": {"ε1": 1.9, "ε2": 18}, "interband_ε2": {"0.5 eV": 34, "0.75 eV": 33, "1 eV": 32, "1.25 eV": 31, "1.5 eV": 23, "2 eV": 17, "3 eV": 12, "5 eV": 6.4}, "colour_CIELAB": {"L*": 77, "a*": -1, "b*": 2, "C*": 2}, "sunlight_absorbed_by_an_opaque_piece_percent": 47, "daylight_through_a_10_nm_film_percent": 26, "width_of_hyperbolic_range_eV": 0.0, "absorption_of_a_small_sphere_in_water_um2_per_um3": {"400 to 700 nm": 16, "700 to 1350 nm": 5.0}, "mean_interband_ε2_from_800_to_2500_nm": 31}, "structure": {"cell": {"a": 4.022, "c": 10.208}, "sites": [["Ca", "2g", 0, 0.5, 0.2526], ["Mg", "1a", 0, 0, 0], ["Ir", "1c", 0.5, 0.5, 0.5], ["Ir", "1d", 0, 0, 0.5], ["Ir", "2g", 0, 0.5, 0.8499], ["P", "1b", 0.5, 0.5, 0], ["P", "2g", 0, 0.5, 0.6306]], "relaxed_in": "r²SCAN", "starting_structure": "a calculated one from the Alexandria database"}, "ground_state": {"method": "r²SCAN", "program": "dft", "energy_above_hull_meV_per_atom": 81, "magnetic_order": "none"}, "notes_on_the_results": {"notes": ["The free electrons' plasma energy is 3.32 eV (3.2 across c and 3.5 along c). The mean ε₁ first rises through zero at 0.55 eV, but with an ε₂ of 41 that is too damped to count as a plasmon. The lowest zero that is sharp, or has little loss, is the plasmon at 19.33 eV.", "Up to 8 eV, the mean ε₂ of the transitions between bands has a local peak of 35 at 0.8 eV. It is already over 1 at 0.3 eV, the lowest energy that is looked at, so no onset is given. A clear window, in which it stays under 1 just above the plasmon, is looked for only where the plasmon lies under 5 eV.", "At 633 nm, by axis, ε is 7.7 + 17i across c and −9.8 + 19i along c. Depending on the polarisation, it reflects 46% across c and 65% along c, a contrast of 18 points by the unrounded values.", "The absorption of a small sphere of it in water has no strong, clear peak between 0.5 and 5 eV, but rises to 52 μm² per μm³ by 5 eV. The sphere's plasmon needs ε₁ near −3.5 and a small ε₂.", "From 1.28 eV to 3.06 eV, ε₁ is negative for one polarisation and positive for another, and that is the widest of several such stretches. But to count as hyperbolic it has to be larger in size than ε₂ in both, and no such range is 0.05 eV wide. Within that stretch it comes nearest at 1.68 eV, where ε is 8.7 + 14i across c and −16 + 26i along c."]}, "run_times": {"this_property": ["r²SCAN single point with independent-particle optics (10 atoms, 384 k-points, 192-point k-mesh for the optics, 139 bands, k·p interpolation between the k-points): 86 s on 4 vCPUs (Intel Xeon)."]}}